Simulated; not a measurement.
{"formula": "Sc2HfCo", "space_group": "Pnma", "property": "Bader charges", "method": {"name": "r²SCAN, with Bader's analysis of the density", "program": "our DFT code", "known_error": "In our tests on over 100 crystals, our DFT code's and VASP's mean charges of an element differed by 0.01 e in the median, and by about 0.3 e at most, in perchlorates, where our DFT code's match a calculation with all the electrons."}, "notes": ["A Bader charge is not an oxidation state: in a salt it's usually smaller, and in an alloy it also counts how the atoms share the space.", "Our own script averages the atoms' charges, and gives any maximum of the density on a bond between two like atoms of a non-metal or metalloid to those atoms.", "Electrons between the atoms, as in an electride, count as an atom's unless the density has a maximum there.", "The values leave out spin–orbit coupling.", "The remaining notes are on the crystal's structure and ground state.", "r²SCAN puts the magnetic metals Cr, Fe and Co too low in energy beside many of their compounds, so one that has been made can seem unstable, most of all where that element is among its competing phases."], "values": {"mean_charges_e": {"Sc": 1.29, "Hf": 0.03, "Co": -2.62}, "mean_basin_volumes_Å3": {"Sc": 13.1, "Hf": 26.1, "Co": 27.1}}, "structure": {"cell": {"a": 6.259, "b": 8.786, "c": 5.778}, "sites": [["Sc", "8d", 0.1808, 0.0631, 0.1817], ["Hf", "4c", 0.0392, 0.25, 0.6268], ["Co", "4c", 0.3973, 0.25, 0.4682]], "relaxed_in": "r²SCAN", "starting_structure": "a calculated one from the Alexandria database"}, "ground_state": {"method": "r²SCAN", "program": "our DFT code", "energy_above_hull_meV_per_atom": 94, "magnetic_order": "none"}, "run_times": {"this_property": ["Our DFT code, r²SCAN single point with Bader charges (16 atoms, 294 k-points): 40 s on 16 vCPUs (Intel Xeon)."]}}